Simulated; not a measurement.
{"formula": "Hf4CuSi4", "space_group": "C2/m", "property": "relaxed structure and formation energy", "method": {"name": "r²SCAN", "program": "dft", "known_error": "On alloys and other crystals with few anions or none in our tests, it missed measured formation enthalpies by 0.05 eV per atom and volumes by 1.5% on average."}, "notes": ["A learned potential took the relaxation's first steps, and DFT finished it. No distortion of lower symmetry was looked for, except any that an order of spins or orbitals brings, so the crystal may be unstable against one.", "The values with spin–orbit coupling rest on a further run, with no atom moved. All the others leave it out.", "The hull is built from a list of measured and predicted phases of these elements, in the same method. Most of those were relaxed by a learned potential and then loosely by DFT, which in a few left the potential's cell as it was.", "In our tests the cohesive energies of 22 transition metals missed by 0.4 eV per atom on average, and a compound carries its elements' errors in proportion.", "The states at the Fermi level are averaged over about 0.1 eV.", "A label such as Hf1 counts that element's sites, in the structure's order.", "The formation energy is relative to hcp Hf, fcc Cu and diamond Si.", "Our list of phases has no other structure of this formula, so none was compared."], "structure": {"cell": {"a": 9.682, "b": 3.735, "c": 8.621, "beta": 109.67}, "sites": [["Hf", "4i", 0.1083, 0, 0.3799], ["Hf", "4i", 0.2456, 0, 0.8422], ["Cu", "2a", 0, 0, 0], ["Si", "4i", 0.3859, 0, 0.3865], ["Si", "4i", 0.4627, 0, 0.1487]], "relaxed_in": "r²SCAN", "before_relaxation": {"source": "a measured one from the Crystallography Open Database", "space_group": "C2/m", "cell": {"a": 9.694, "b": 3.75, "c": 8.653, "beta": 109.91}, "sites": [["Hf", "4i", 0.1082, 0, 0.381], ["Hf", "4i", 0.2461, 0, 0.842], ["Cu", "2a", 0, 0, 0], ["Si", "4i", 0.384, 0, 0.3865], ["Si", "4i", 0.4622, 0, 0.1497]]}}, "values": {"formation_energy_eV_per_atom": -0.794, "energy_above_hull_meV_per_atom": 0, "cohesive_energy_eV_per_atom": 6.13, "band_gap_eV": 0.0, "states_at_fermi_level_per_eV_per_atom": 0.32, "unenhanced_sommerfeld_coefficient_mJ_per_K2_per_mol_of_atoms": 0.76, "density_g_per_cm3": 10.07, "volume_Å3_per_atom": 16.31, "magnetic_order": "none", "formation_energy_with_spin_orbit_eV_per_atom": -0.795, "band_gap_with_spin_orbit_eV": 0.0, "states_at_fermi_level_with_spin_orbit_per_eV_per_atom": 0.34, "dimensions_of_bonding": 3, "is_polar": false, "nearest_neighbours_Å": {"Cu–Si": 2.36, "Si–Si": 2.4, "Hf–Si": 2.67}, "neighbours": {"Hf1": "7 Si at 2.67 to 2.87 Å, 1 Cu at 3.08 Å and 6 Hf (3 at 3.31, 2 at 3.39 and 1 at 3.41 Å)", "Hf2": "6 Si (2 at 2.70, 3 at 2.77 and 1 at 2.80 Å), 3 Cu (2 at 3.03 and 1 at 3.11 Å) and 5 Hf (2 at 3.28 and 3 at 3.31 Å)", "Cu": "4 Si at 2.36 Å and 8 Hf (4 at 3.03, 2 at 3.08 and 2 at 3.11 Å) [icosahedron]", "Si1": "2 Si at 2.40 and 2.41 Å (103° apart) and 7 Hf at 2.67 to 2.87 Å", "Si2": "2 Cu at 2.36 Å, 1 Si at 2.40 Å and 6 Hf (2 at 2.75, 3 at 2.77 and 1 at 2.80 Å)"}, "shortest_distances_of_other_pairs_Å": {"Cu–Cu": 3.74}, "lowest_mixture_of_other_formulas": [{"formula": "HfSi", "space_group": "Pnma", "share_of_atoms": 0.667, "formation_energy_eV_per_atom": -0.857, "structure_is_from": "the Materials Project"}, {"formula": "HfCuSi", "space_group": "Pnma", "share_of_atoms": 0.333, "formation_energy_eV_per_atom": -0.64, "structure_is_from": "the Materials Project"}], "energy_above_that_mixture_meV_per_atom": -9}, "measured": ["Measured at an unlisted temperature: a = 9.694 Å, b = 3.750 Å, c = 8.653 Å and β = 109.91° (Guch et al., Journal of Materials Chemistry, 2010; COD 7213544). The relaxed volume is 0.7% smaller. In the measured cell, the relaxed fractional coordinates put every atom within 0.02 Å of its measured place.", "Measured: volume 16.43 Å³/atom (296 K, diffraction)."], "notes_on_the_results": {"notes": ["The relaxed crystal is itself among the listed phases, one from the Materials Project, and the Materials Project or the COD lists a sample in its space group.", "No lower state came from starting with parallel spins."]}, "run_times": {"relaxation_and_ground_state": ["r²SCAN single point, 5 runs (9 atoms): from 12 s (240 k-points, light settings) to 51 s (240 k-points, spin-polarised, light settings) on 4 vCPUs, summing to 2.7 min.", "r²SCAN relaxation (9 atoms, 288 k-points, 6 steps): 42 s on 16 vCPUs (AMD EPYC).", "r²SCAN single point with band energies (9 atoms, 384 k-points, bands at 432 k-points): 17 s on 16 vCPUs (AMD EPYC).", "r²SCAN single point with density of states (9 atoms, 144 k-points, 1,152-point k-mesh for the density of states): 5 s on one H100 GPU.", "r²SCAN+SOC single point with density of states (9 atoms, 144 k-points, 1,152-point k-mesh for the density of states): 15 s on one H100 GPU.", "Together these used 27 vCPU-minutes and 20 s of an H100."]}}